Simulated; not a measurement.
{"material": "ZrO2 with Sc on 6.25% of the cation sites and W on 3.12% of the cation sites, stress-free", "series": ["Fluorite oxides with 2 Sc on cation sites and 1 W on cation sites, in a cell of 32 formula units, stress-free: the host changes", "ZrO2 with 2 X on cation sites and 1 W on cation sites, in a cell of 32 formula units, stress-free: the element X changes", "ZrO2 with 2n Sc on cation sites and n W on cation sites, in a cell of 32 formula units, stress-free: the number n changes"], "method": "Plane-wave PAW DFT in our DFT code, with static nuclei, in a neutral periodic cell of 32 formula units, Zr29Sc2WO64. Structures were searched with the learned potential PET-MAD, which also proposed the steps, and relaxed on r²SCAN+rVV10's forces at the k-point (¼, ¼, ¼). Values in r²SCAN, PBEsol and LDA are each relaxed again in that functional, on its own lattice, and HSE06's are single points on the r²SCAN+rVV10 structures. Energies, gaps and charges are taken on four k-points that include Γ, after a search for lower electronic states, which also tries spin in the main method, and in the others if the gap is narrow. A gap is between the last filled and the first empty level there, a defect's included. The smooth cutoff is centred at 570 eV, or 510 eV in HSE06. The cell's edges are free and its angles held. The polar phase's long axis is a, its polar and spacer layers alternate along b, and its polar axis is c. Space groups are those of the pure oxides. The starting state was tested for a plateau by relaxing its atoms further, towards 0.001 eV/Å, and then its cell if they moved, and any fall of over 0.5 meV per formula unit was kept. The reversed states and any minimum on a route weren't tested so. The cations are in one fixed quasi-random arrangement. Coordinations are Hoppe's effective ones, with their weighted bond lengths. The dopants' and vacancies' sites aren't searched again in the reversed state, so it can differ in energy. Uniform reversal is a climbing elastic band on which the rows of anions along c are held in step, as is the ions' net shift along a and b. The atoms are otherwise free. A barrier is its top over the starting state. That top wasn't tested for a second unstable direction, so a lower way may lie beside it. The polarisation is half the charge that a reversal moves along c, by Berry phases. Those phases, and the images' and the reversed state's energies, are at (¼, ¼, ¼). The steepest slope is the field along c at which the band's own path would run downhill throughout. Nothing is relaxed in a field, so it only estimates the intrinsic coercive field. Real films switch by nuclei and moving walls, at lower fields. The free path holds no atoms, and its barrier depends on the cell's size. It was searched with PET-MAD, on which its way between the saddles rests. The other methods have only the saddle that is highest in the main one.", "known_errors": ["The checks against measurements give mean differences, for r²SCAN+rVV10 unless another method is named. Our marks were set beforehand. A value's is in brackets, and changes between compositions or stresses have to be within 50% of their size, with 80% going the right way.", "The polarisation by the tetragonal route, against spontaneous ones inferred from Y-doped HfO2 films: 12% off on 3 values (mark 20%). This met our marks.", "That polarisation, against √3 times the remanent one of (111) HfO2 films with Ce, Y or Zr: 2.1 times as large on 5 values (mark 20%); the changes are 46% off; 2 of 2 go the right way. This missed our marks. A remanent value counts only the part of a film that is polar and switches.", "The steepest slope of a uniform reversal's energy against its polarisation, on the route where it's least, against the coercive fields along c of (111) HfO2 films with Ce, Y or Zr: 7.7 times as large on 5 values (mark 50%). This missed our marks. Films switch by nuclei and moving walls.", "Barriers have no measured values. Other dopants weren't checked, nor the effects of vacancies or strain.", "VASP's r²SCAN+rVV10 differs by 4% on 22 barriers (of 74 meV per formula unit on average).", "In undoped crystals, on 24 barriers (of 106 meV per formula unit on average), the differences from the RPA are 5% for r²SCAN+rVV10, 7% for r²SCAN, 5% for PBEsol, 9% for LDA and 12% for HSE06.", "The free path is searched twice, the second time harder, and the lower sound one is kept. ", "Our DFT code warns that the Berry phases' mesh is coarse, but 2×2×4 k-points changed 15 polarisations by 0.3% at most.", "Another quasi-random arrangement of the dopants changed 48 uniform barriers by 11% on average, and 37 meV per formula unit at most."], "doubts": ["Some of these results are doubtful; see the notes after them."], "starting_state": {"r²SCAN+rVV10": {"a_b_c_A": [5.265, 5.048, 5.076], "volume_per_cation_site_A3": 33.73, "by_element": {"Sc": {"coordination": 6.5, "bond_A": 2.151, "bader_charge_e": 2.13}, "Zr": {"coordination": 6.7, "bond_A": 2.144, "bader_charge_e": 2.69}, "W": {"coordination": 6.2, "bond_A": 1.963, "bader_charge_e": 3.14}, "O": {"coordination": 3.3, "bond_A": 2.133, "bader_charge_e": -1.33}}, "mean_anion_shifts_from_fluorite_A": {"tetragonal_along_a": 0.36, "polar_along_c": 0.283, "antipolar_along_c": 0.28}}, "gap_eV": {"r²SCAN+rVV10": 2.97, "HSE06": 4.02}}, "uniform_reversal": {"by the tetragonal structure": {"motion": "The threefold oxygens go back through their fluorite sites, and the same layers end polar.", "barrier_meV_per_formula_unit": {"r²SCAN+rVV10": 37.6, "r²SCAN": 40.7, "PBEsol": 37.1, "LDA": 36.4, "HSE06": 34.5}, "polarisation_uC_per_cm2": {"r²SCAN+rVV10": 53.3, "r²SCAN": 50.8, "PBEsol": 53.9, "LDA": 56.3}, "steepest_slope_as_a_field_there_and_back_MV_per_cm": {"r²SCAN+rVV10": [9.4, 10.0], "r²SCAN": [9.8, 7.3], "PBEsol": [9.3, 10.2], "LDA": [10.5, 10.8]}, "reversed_state's_energy_meV_per_formula_unit": {"r²SCAN+rVV10": -1.1, "r²SCAN": -0.8, "PBEsol": -1.0, "LDA": -1.2}, "r²SCAN+rVV10": {"tetragonal_minimum": "yes", "anions'_mean_travel_against_the_cations_A": 0.57, "effective_charge_of_an_anion_over_that_travel_e": -1.97, "images": {"charge_switched_uC_per_cm2": [0.0, 7.9, 15.5, 23.2, 30.6, 43.0, 54.8, 66.1, 77.0, 84.3, 91.7, 98.9, 106.6], "energy_meV_per_formula_unit": [0.0, 6.6, 21.2, 33.6, 37.6, 30.0, 22.8, 30.4, 37.1, 33.1, 20.3, 5.7, -1.1], "largest_force_left_eV_per_A": 0.05}}, "top": {"r²SCAN+rVV10": {"a_b_c_A": [5.248, 5.08, 5.088], "volume_per_cation_site_A3": 33.91, "by_element": {"Sc": {"coordination": 5.9, "bond_A": 2.13, "bader_charge_e": 2.14}, "Zr": {"coordination": 6.3, "bond_A": 2.136, "bader_charge_e": 2.69}, "W": {"coordination": 4.7, "bond_A": 1.867, "bader_charge_e": 3.12}, "O": {"coordination": 3.1, "bond_A": 2.12, "bader_charge_e": -1.34}}, "mean_anion_shifts_from_fluorite_A": {"tetragonal_along_a": 0.312, "polar_along_c": 0.114, "antipolar_along_c": 0.1}}, "gap_eV": {"r²SCAN+rVV10": 3.23, "HSE06": 4.28}}}, "with the layers changing roles": {"motion": "The spacer layers turn polar as the polar ones turn into spacers. Halfway is the Pbcn structure, or the tetragonal one where the antipolar shift vanishes.", "barrier_meV_per_formula_unit": {"r²SCAN+rVV10": 90.6, "r²SCAN": 63.1, "PBEsol": 90.4, "HSE06": 48.1}, "HSE06_along_the_band": {"about": "The r²SCAN+rVV10 top is image 6, where the start is 0. HSE06 was run on each inner image whose r²SCAN+rVV10 energy over the start is positive and exceeds 80% of HSE06's at that top, and its highest counts as its top. Its own path wasn't relaxed.", "energy_by_image_meV_per_formula_unit": {"2": 21.6, "3": 38.6, "4": 40.2, "5": 30.0, "6": 25.1, "7": 28.5, "8": 36.5, "9": 48.1, "10": 31.5}}, "another_way": "In r²SCAN+rVV10 this band keeps an antipolar shift halfway, as the Pbcn structure does. A second band to the same state, begun by the tetragonal structure, has a barrier of 39.6 meV per formula unit. So this route's other values aren't for the lowest way to that state.", "polarisation_uC_per_cm2": {"r²SCAN+rVV10": 53.2, "r²SCAN": 50.7, "PBEsol": 53.8, "LDA": 56.2}, "steepest_slope_as_a_field_there_and_back_MV_per_cm": {"r²SCAN": [10.8, 9.8]}, "reversed_state's_energy_meV_per_formula_unit": {"r²SCAN+rVV10": 1.3, "r²SCAN": 1.7, "PBEsol": 1.3, "LDA": 0.8}, "no_field": "In r²SCAN+rVV10, PBEsol and LDA the band takes another way, or is too irregular for one.", "antipolar_shift_near_halfway_A": {"r²SCAN+rVV10": 0.34, "r²SCAN": 0.34, "PBEsol": 0.33, "LDA": 0.01}, "r²SCAN+rVV10": {"anions'_mean_travel_against_the_cations_A": 0.567, "effective_charge_of_an_anion_over_that_travel_e": -1.97, "images": {"charge_switched_uC_per_cm2": [0.0, 10.8, 22.7, 33.5, 42.6, 50.4, 50.6, 53.4, 50.5, 63.6, 79.6, 94.9, 106.3], "energy_meV_per_formula_unit": [0.0, 11.5, 40.5, 71.8, 88.3, 90.5, 90.7, 90.6, 90.6, 83.1, 49.3, 14.3, 1.3], "largest_force_left_eV_per_A": 0.04}}, "top": {"r²SCAN+rVV10": {"a_b_c_A": [5.66, 4.986, 5.193], "volume_per_cation_site_A3": 36.64, "by_element": {"Sc": {"coordination": 5.9, "bond_A": 2.108, "bader_charge_e": 2.14}, "Zr": {"coordination": 5.7, "bond_A": 2.092, "bader_charge_e": 2.7}, "W": {"coordination": 5.6, "bond_A": 1.908, "bader_charge_e": 3.17}, "O": {"coordination": 2.8, "bond_A": 2.082, "bader_charge_e": -1.34}}, "mean_anion_shifts_from_fluorite_A": {"tetragonal_along_a": 0.554, "polar_along_c": 0.015, "antipolar_along_c": 0.359}}, "gap_eV": {"r²SCAN+rVV10": 3.53, "HSE06": 4.59}}}, "across the cation planes": {"motion": "The threefold oxygens go on through a plane of cations, by the Pbcm structure. That moves charge the opposite way to the other two routes.", "barrier_meV_per_formula_unit": {"r²SCAN+rVV10": 130.0, "r²SCAN": 142.7, "PBEsol": 134.8, "LDA": 131.2, "HSE06": 163.6}, "polarisation_uC_per_cm2": {"r²SCAN+rVV10": 67.4, "r²SCAN": 69.2, "PBEsol": 67.3, "LDA": 66.9}, "steepest_slope_as_a_field_there_and_back_MV_per_cm": {"r²SCAN+rVV10": [13.9, 14.0], "r²SCAN": [14.8, 14.8], "PBEsol": [14.7, 14.6], "LDA": [14.6, 14.6]}, "reversed_state's_energy_meV_per_formula_unit": {"r²SCAN+rVV10": 1.4, "r²SCAN": 1.8, "PBEsol": 1.4, "LDA": 1.0}, "r²SCAN+rVV10": {"anions'_mean_travel_against_the_cations_A": 0.702, "effective_charge_of_an_anion_over_that_travel_e": -2.02, "images": {"charge_switched_uC_per_cm2": [0.0, 8.6, 19.5, 33.2, 49.4, 67.5, 86.0, 102.4, 115.9, 126.1, 134.8], "energy_meV_per_formula_unit": [0.0, 7.9, 33.2, 73.0, 112.6, 130.0, 112.4, 72.1, 32.7, 9.4, 1.4], "largest_force_left_eV_per_A": 0.03}}, "top": {"r²SCAN+rVV10": {"a_b_c_A": [5.286, 4.996, 4.982], "volume_per_cation_site_A3": 32.89, "by_element": {"Sc": {"coordination": 5.8, "bond_A": 2.122, "bader_charge_e": 2.12}, "Zr": {"coordination": 6.2, "bond_A": 2.128, "bader_charge_e": 2.67}, "W": {"coordination": 5.7, "bond_A": 1.927, "bader_charge_e": 3.12}, "O": {"coordination": 3.0, "bond_A": 2.104, "bader_charge_e": -1.33}}, "mean_anion_shifts_from_fluorite_A": {"tetragonal_along_a": 0.368, "polar_along_c": 0.621, "antipolar_along_c": 0.622}}, "gap_eV": {"r²SCAN+rVV10": 2.94, "HSE06": 3.95}}}}, "easiest_uniform_route": {"r²SCAN+rVV10": "by the tetragonal structure or with the layers changing roles (within 2 meV)", "note": "r²SCAN+rVV10 counts the second band with the layers changing roles. The other methods have only the first bands."}, "lowest_free_path_found": {"search": "PET-MAD relaxed 14 paths, towards 3 reversed states. The one that was kept, by its r²SCAN+rVV10 top, began as the route by the tetragonal structure, taken as a moving front. It has 3 high summits in PET-MAD, of which r²SCAN+rVV10 refined 1. No path began from the second, lower band with the layers changing roles, which might have led to a lower one.", "barrier_meV_per_formula_unit": {"r²SCAN+rVV10": 32.0, "r²SCAN": 28.4, "PBEsol": 32.4, "LDA": 31.3, "HSE06": 26.7}, "r²SCAN+rVV10": {"barrier_eV_per_cell": 1.02, "barrier_over_the_lowest_uniform_one": 0.85, "rows_of_oxygen_at_the_top": {"under a fifth of the way": 0, "on their way": 6, "over four fifths of the way": 2}}, "top": {"r²SCAN+rVV10": {"a_b_c_A": [5.256, 5.083, 5.089], "volume_per_cation_site_A3": 33.99, "by_element": {"Sc": {"coordination": 6.2, "bond_A": 2.148, "bader_charge_e": 2.14}, "Zr": {"coordination": 6.3, "bond_A": 2.134, "bader_charge_e": 2.69}, "W": {"coordination": 5.2, "bond_A": 1.89, "bader_charge_e": 3.14}, "O": {"coordination": 3.1, "bond_A": 2.12, "bader_charge_e": -1.34}}, "mean_anion_shifts_from_fluorite_A": {"tetragonal_along_a": 0.325, "polar_along_c": -0.129, "antipolar_along_c": -0.115}}, "gap_eV": {"r²SCAN+rVV10": 3.37, "HSE06": 4.44}}}, "changes": {"from": "ZrO2, stress-free", "the barrier to uniform reversal by the tetragonal structure, in meV per formula unit": {"r²SCAN+rVV10": -4.6, "r²SCAN": -0.1, "PBEsol": -4.4, "LDA": -2.6, "HSE06": -6.6, "methods_agree_on_the_sign": "too close to tell"}, "the barrier to uniform reversal with the layers changing roles, in meV per formula unit": {"r²SCAN+rVV10": -18.5, "r²SCAN": -16.1, "PBEsol": -17.6, "HSE06": -11.4, "methods_agree_on_the_sign": "yes among these, but there is no value in LDA", "note": "The other case's record lists a doubt on this."}, "the barrier to uniform reversal across the cation planes, in meV per formula unit": {"r²SCAN+rVV10": 0.9, "r²SCAN": 0.3, "PBEsol": 0.0, "LDA": 0.5, "HSE06": -0.2, "methods_agree_on_the_sign": "too close to tell"}, "the barrier on the lowest free path found, in meV per formula unit": {"r²SCAN+rVV10": -10.2, "r²SCAN": -12.4, "PBEsol": -9.2, "LDA": -7.0, "HSE06": -14.2, "methods_agree_on_the_sign": "yes", "note": "The two paths differ in kind, as only one has its rows in step at its top."}, "the polarisation that reverses by the tetragonal structure, in μC/cm²": {"r²SCAN+rVV10": -0.4, "r²SCAN": -0.9, "PBEsol": -0.6, "LDA": -0.1, "methods_agree_on_the_sign": "too close to tell"}, "the polarisation that reverses across the cation planes, in μC/cm²": {"r²SCAN+rVV10": 0.9, "r²SCAN": 1.4, "PBEsol": 1.1, "LDA": 0.8, "methods_agree_on_the_sign": "yes"}}, "r²SCAN+rVV10_structure_at_the_top_by_the_tetragonal_structure": {"cell_A": [[10.495, 0.0, 0.0], [0.0, 10.161, 0.0], [0.0, 0.0, 10.176]], "fractional_positions": {"Sc": "0.0103 0.0048 0.0084; 0.5157 0.4933 0.5134", "Zr": "0.0084 0.0044 0.5118; 0.9864 0.2447 0.2563; 0.0001 0.2475 0.7611; 0.0021 0.5057 0.0073; 0.9965 0.5037 0.5177; 0.9911 0.7543 0.2634; 0.9946 0.7520 0.7683; 0.2363 0.0096 0.2564; 0.2448 0.9985 0.7614; 0.2567 0.2438 0.0012; 0.2610 0.2430 0.5131; 0.2462 0.5011 0.7566; 0.2650 0.7530 0.0094; 0.2509 0.7444 0.5121; 0.5038 0.0058 0.0142; 0.5068 0.9953 0.5094; 0.5000 0.2486 0.2722; 0.4956 0.2449 0.7594; 0.5094 0.5089 0.0095; 0.5010 0.7486 0.2611; 0.4897 0.7382 0.7521; 0.7438 0.0055 0.2585; 0.7459 0.0013 0.7652; 0.7582 0.2428 0.0073; 0.7593 0.2469 0.5151; 0.7407 0.5035 0.2632; 0.7436 0.5032 0.7625; 0.7584 0.7516 0.0109; 0.7524 0.7484 0.5149", "W": "0.2290 0.5037 0.2619", "O": "0.1435 0.1463 0.1411; 0.1036 0.1386 0.3910; 0.1499 0.1250 0.6390; 0.1115 0.1365 0.8890; 0.0790 0.4023 0.1624; 0.1680 0.3921 0.3899; 0.0980 0.3760 0.6367; 0.1574 0.3880 0.8987; 0.1577 0.6328 0.1519; 0.0959 0.6294 0.3917; 0.1425 0.6279 0.6429; 0.1060 0.6382 0.8993; 0.0895 0.8891 0.1566; 0.1621 0.8883 0.4046; 0.0913 0.8820 0.6525; 0.1607 0.8872 0.9040; 0.3942 0.1403 0.1339; 0.3548 0.1057 0.3883; 0.3988 0.1140 0.6354; 0.3565 0.1136 0.8862; 0.3216 0.3917 0.1631; 0.4127 0.3491 0.4186; 0.3394 0.3524 0.6660; 0.4126 0.3587 0.9142; 0.4045 0.6368 0.1271; 0.3340 0.6032 0.3687; 0.3917 0.6110 0.6275; 0.3548 0.6157 0.8831; 0.3435 0.8806 0.1523; 0.4125 0.8420 0.4168; 0.3371 0.8553 0.6587; 0.4136 0.8594 0.9060; 0.6448 0.1353 0.1387; 0.6052 0.1249 0.3884; 0.6490 0.1265 0.6378; 0.6049 0.1359 0.8903; 0.5752 0.3962 0.1635; 0.6613 0.3771 0.4019; 0.5977 0.3806 0.6591; 0.6640 0.3939 0.9133; 0.6514 0.6334 0.1364; 0.5977 0.6252 0.3850; 0.6444 0.6283 0.6386; 0.6056 0.6379 0.8862; 0.5898 0.8915 0.1569; 0.6587 0.8825 0.4018; 0.5903 0.8807 0.6547; 0.6616 0.8960 0.9128; 0.8927 0.1145 0.1339; 0.8543 0.1194 0.3856; 0.9015 0.1234 0.6343; 0.8575 0.1234 0.8798; 0.8318 0.3587 0.1579; 0.9135 0.3625 0.4064; 0.8474 0.3698 0.6536; 0.9115 0.3635 0.9049; 0.9018 0.6183 0.1413; 0.8466 0.6175 0.3934; 0.8948 0.6219 0.6435; 0.8551 0.6186 0.8909; 0.8357 0.8570 0.1644; 0.9104 0.8631 0.4107; 0.8405 0.8653 0.6569; 0.9081 0.8661 0.9073"}}, "notes_on_the_results": {"doubts": ["In LDA the band with the layers changing roles settled on another way than in r²SCAN+rVV10, so its top (37.0 meV per formula unit) isn't counted as this route's barrier.", "In r²SCAN+rVV10 the band with the layers changing roles turns sharply at its highest image, which thus wasn't climbing when the band ended. So that barrier is only that image's height, and may be no saddle's."]}, "run_times": ["tighter r²SCAN+rVV10 relaxations of the phases in our DFT code, 13 runs (96 atoms): 40 to 81 s each on 8 vCPUs (AMD EPYC 9755, Intel Xeon 6975P-C).", "one route's r²SCAN+rVV10 relaxations and elastic bands in our DFT code, with starts and steps from PET-MAD, 4 runs (96 atoms): 535 to 1,331 s each on 8 vCPUs (AMD EPYC 9755).", "a search for paths with PET-MAD, and its r²SCAN+rVV10 saddles in our DFT code, 2 runs (96 atoms): 875 to 2,072 s each on 16 vCPUs (AMD EPYC 9755, Intel Xeon 6975P-C).", "r²SCAN+rVV10 single points in our DFT code, with a search for lower electronic states and Bader charges (96 atoms): 1,784 s on 8 vCPUs (AMD EPYC 9755).", "the phases, bands and saddle relaxed again in r²SCAN, in our DFT code, with steps from PET-MAD (96 atoms): 2,181 s on 8 vCPUs (AMD EPYC 9755).", "tighter r²SCAN relaxations of the phases in our DFT code (96 atoms): 204 s on 8 vCPUs (AMD EPYC 9755).", "r²SCAN single points in our DFT code, with a search for lower electronic states (96 atoms): 614 s on 8 vCPUs (AMD EPYC 9755).", "the phases, bands and saddle relaxed again in PBEsol, in our DFT code, with steps from PET-MAD (96 atoms): 1,358 s on 8 vCPUs (AMD EPYC 9755).", "tighter PBEsol relaxations of the phases in our DFT code (96 atoms): 175 s on 8 vCPUs (AMD EPYC 9755).", "PBEsol single points in our DFT code, with a search for lower electronic states (96 atoms): 154 s on 8 vCPUs (AMD EPYC 9755).", "the phases, bands and saddle relaxed again in LDA, in our DFT code, with steps from PET-MAD (96 atoms): 2,386 s on 8 vCPUs (AMD EPYC 9755).", "tighter LDA relaxations of the phases in our DFT code (96 atoms): 138 s on 8 vCPUs (AMD EPYC 9755).", "LDA single points in our DFT code, with a search for lower electronic states (96 atoms): 192 s on 8 vCPUs (AMD EPYC 9755).", "HSE06 single points in our DFT code, with a search for lower electronic states, 2 runs (96 atoms): 55 to 76 s each on one H100.", "r²SCAN+rVV10 single points in our DFT code, with a search for lower electronic states and Berry phases (96 atoms): 1,770 s on 8 vCPUs (AMD EPYC 9755).", "r²SCAN single points in our DFT code, with a search for lower electronic states and Berry phases (96 atoms): 2,069 s on 8 vCPUs (AMD EPYC 9755).", "PBEsol single points in our DFT code, with a search for lower electronic states and Berry phases (96 atoms): 403 s on 8 vCPUs (AMD EPYC 9755).", "LDA single points in our DFT code, with a search for lower electronic states and Berry phases (96 atoms): 403 s on 8 vCPUs (AMD EPYC 9755).", "r²SCAN+rVV10 single points in our DFT code, with a search for lower electronic states, 3 runs (96 atoms): 160 to 249 s each on 8 vCPUs (AMD EPYC 9755, Intel Xeon 6975P-C)."]}